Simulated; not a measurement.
{"formula": "Sr3InP3", "space_group": "Pnma", "property": "lattice thermal conductivity", "of": {"temperature_K": 600}, "method": {"name": "the phonons' Boltzmann equation with three-phonon, four-phonon and isotope scattering, and wave-like tunnelling between branches, on forces from r²SCAN+rVV10", "program": "The DFT code, phono3py 4.13 and FourPhonon 1.3, with our own scripts for the force constants", "known_error": "In our test of r²SCAN near 300 K on 44 crystals that are bonded in three dimensions, it lay typically 13% above single crystals' measured values and 50% above polycrystals', and one in ten was off by a factor of 2."}, "notes": ["The conductivity is a mean over directions, for the perfect lattice as it is at 0 K, whether or not that survives to this temperature.", "The force constants were fitted to the forces in 50 randomly displaced supercells, with Born charges found by perturbation theory with r²SCAN.", "The strongest bonds set the cubic forces' share, which says little of a loosely held atom.", "The carriers' medians are weighted by the heat that each mode carries, and that of the free path needn't be the product of the other two. These medians follow whichever modes still carry the heat, so more scattering can raise them.", "The carriers' speed along a direction is only its part that way, and the figures that name no direction are of the mean.", "Branches are counted from the lowest at each wavevector.", "The phonons' mesh has 195 wavevectors, and a listed mode's share of the heat is that of all its equivalent wavevectors together. The modes nearest Γ also stand for the longer waves that the mesh misses, so their shares, and those of the lowest frequencies, depend on the mesh.", "Tunnelling between branches is in the conductivity, and is left out of the shares of the heat and of the medians.", "The grains' walls are taken to scatter every phonon. The values by axis within one grain have the bulk crystal's tunnelling.", "An element's sites are numbered in the order in which the structure lists them.", "Wavevectors q are in the reciprocal axes of the conventional cell."], "caution": "The crystal's structure or ground state is in some doubt; see the notes after the results.", "structure": {"cell": {"a": 12.818, "b": 4.324, "c": 13.825}, "sites": [["Sr", "4c", 0.0737, 0.25, 0.1045], ["Sr", "4c", 0.2742, 0.25, 0.2935], ["Sr", "4c", 0.3562, 0.25, 0.003], ["In", "4c", 0.0526, 0.25, 0.7018], ["P", "4c", 0.0467, 0.25, 0.3564], ["P", "4c", 0.0952, 0.25, 0.885], ["P", "4c", 0.2416, 0.25, 0.6281]], "relaxed_in": "r²SCAN+rVV10", "starting_structure": "a measured one from the Crystallography Open Database"}, "values": {"conductivity_W_per_m_K": 1.1, "conductivity_by_axis_W_per_m_K": {"a": 0.76, "b": 1.6, "c": 0.94}, "isotopically_pure_conductivity_W_per_m_K": 1.1, "conductivity_in_100_nm_grains_W_per_m_K": 0.94, "conductivity_by_axis_within_one_100_nm_grain_W_per_m_K": {"a": 0.63, "b": 1.4, "c": 0.8}, "frequency_below_which_heat_is_carried_in_100_nm_grains_cm-1": {"50%": 48, "90%": 127}, "percent_of_heat_by_the_lowest_three_branches_in_100_nm_grains": 46, "lattice_thermal_diffusivity_mm2_per_s": 0.74, "isochoric_heat_capacity_MJ_per_m3_K": 1.49, "heat_carriers": {"median_free_path_nm": 11, "median_speed_km_per_s": 2.1, "median_lifetime_ps": 5.4, "percent_of_heat_capacity_that_carries_half_the_heat": 0.83}, "heat_carriers_along_the_best_direction": {"median_speed_km_per_s": 1.6, "median_lifetime_ps": 4.4, "percent_of_heat_capacity_that_carries_half_the_heat": 0.9}, "heat_carriers_along_the_worst_direction": {"median_speed_km_per_s": 1.5, "median_lifetime_ps": 7.3, "percent_of_heat_capacity_that_carries_half_the_heat": 0.27}, "frequency_below_which_heat_is_carried_cm-1": {"50%": 44, "90%": 119}, "percent_of_heat_by_frequency_cm-1": {"0 to 20": 10, "20 to 40": 37, "40 to 60": 21, "60 to 80": 13, "80 to 100": 5, "100 to 120": 4, "120 to 140": 4, "140 to 160": 2, "over 160": 4}, "percent_of_heat_by_branch": {"1": 20, "2": 20, "3": 14, "4": 5, "5": 8, "6": 2, "7 to 84": 31}, "modes_that_carry_the_most_heat": [{"branch": 3, "at": "q = (0, 1/13, 0)", "equivalent_wavevectors": 2, "frequency_cm-1": 29, "speed_km_per_s": 4.9, "lifetime_ps": 23, "percent_of_heat": 5.8}, {"branch": 2, "at": "q = (1/5, 0, 0)", "equivalent_wavevectors": 2, "frequency_cm-1": 14, "speed_km_per_s": 2.6, "lifetime_ps": 50, "percent_of_heat": 3.0}, {"branch": 1, "at": "q = (0, 0, 1/3)", "equivalent_wavevectors": 2, "frequency_cm-1": 21, "speed_km_per_s": 2.5, "lifetime_ps": 26, "percent_of_heat": 2.5}, {"branch": 3, "at": "q = (1/5, 1/13, 0)", "equivalent_wavevectors": 4, "frequency_cm-1": 36, "speed_km_per_s": 4.4, "lifetime_ps": 7.3, "percent_of_heat": 2.5}, {"branch": 5, "at": "q = (0, 1/13, 1/3)", "equivalent_wavevectors": 4, "frequency_cm-1": 45, "speed_km_per_s": 4.0, "lifetime_ps": 6.1, "percent_of_heat": 2.2}, {"branch": 2, "at": "q = (1/5, 1/13, 1/3)", "equivalent_wavevectors": 8, "frequency_cm-1": 29, "speed_km_per_s": 2.3, "lifetime_ps": 11, "percent_of_heat": 2.2}, {"branch": 1, "at": "q = (1/5, 1/13, 0)", "equivalent_wavevectors": 4, "frequency_cm-1": 18, "speed_km_per_s": 2.2, "lifetime_ps": 24, "percent_of_heat": 2.1}, {"branch": 2, "at": "q = (1/5, 1/13, 0)", "equivalent_wavevectors": 4, "frequency_cm-1": 21, "speed_km_per_s": 2.5, "lifetime_ps": 17, "percent_of_heat": 2.0}], "heat_capacity_weighted_anharmonic_linewidth_percent_of_frequency": 3.9, "cubic_forces_at_classical_thermal_displacements_percent_of_harmonic": 27, "four_phonon_percent_of_heat_carrying_phonons_scattering": 13, "tunnelling_percent_of_conductivity": 21}, "ground_state": {"method": "r²SCAN+rVV10", "program": "dft", "energy_above_hull_meV_per_atom": 0, "magnetic_order": "none"}, "notes_on_the_results": {"notes": ["The conductivity would be 13% higher without four-phonon scattering, and 1% lower in the relaxation-time approximation.", "Our own correction for the longest sound waves, which phono3py's mesh samples poorly, gives 12% of the conductivity.", "Tunnelling isn't calculated again for the mean values without four-phonon scattering, with one isotope of each element and in grains, but is held at 0.23 W/(m K).", "By the fitted force constants, the lowest optical mode at Γ is 45 cm⁻¹, moving the atoms mostly along a, with 58% of its kinetic energy on Sr (23% on Sr2 and 22% on Sr1), 24% on In and 18% on P; and the lowest mode of the waves that double the cell, at q = (0, 0, 1/2), is 31 cm⁻¹, moving the atoms mostly along a, with 56% of its kinetic energy on Sr (20% on Sr1 and 18% on Sr3), 25% on In and 19% on P. Under 40 cm⁻¹ the fit can be off by tens of cm⁻¹, and can hide a weak instability.", "A separate calculation of its harmonic spectrum, by frozen waves, found no imaginary mode at its own wavevectors.", "The remaining notes are on the crystal's structure and ground state.", "Learned potentials relaxed some other structures of this formula and put them higher, and DFT didn't calculate them, so one may still be lower.", "At its size, the gap in r²SCAN+rVV10 is typically 20 to 40% too narrow, by our tests, and can be under half the real one."]}, "run_times": {"this_property": ["Drawing of randomly displaced supercells: 2 s on 4 vCPUs (AMD EPYC).", "r²SCAN+rVV10 single point, 54 runs: from 21 s (84 atoms, 4 k-points) to 1.9 min (140 atoms, 2×2×2 k-mesh) on 16 vCPUs (AMD EPYC), summing to 39 min.", "r²SCAN DFPT permittivity and Born charges with their ground state (28 atoms, 32 k-points, 108-point k-mesh for the density and further k-points of its own for the field's response): 5.7 min on 16 vCPUs (AMD EPYC).", "phono3py and FourPhonon, phonon Boltzmann transport with three-phonon scattering and randomly sampled four-phonon processes, after a fit of force constants to given forces (28 atoms, 195 three-phonon q-points): 5.1 min on 16 vCPUs (AMD EPYC).", "Together these used 13 vCPU-hours."]}}